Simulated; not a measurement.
{"formula": "La3RhIrPtSn3", "space_group": "P-6", "property": "plasma frequency and Fermi velocity", "method": {"name": "r²SCAN", "program": "The DFT code and BoltzTraP2 26.3.1", "known_error": "In our tests on 28 metals, its plasma frequencies missed the measured ones by 13% in the median and were mostly too high, most of all in the magnets Fe and FeSn, at 1.7 and 2.6 times the measured."}, "notes": ["BoltzTraP2 interpolated the bands from 312 irreducible k-points. The sums over the Fermi surface are at 300 K, without spin–orbit coupling. The plasma frequency is Drude's, unscreened. All electrons are taken to have one mean free path λ, which isn't calculated. Correlations that make electrons heavier are left out."], "values": {"plasma_frequency_eV": 2.91, "rms_fermi_velocity_1e5_m_per_s": 3.92, "resistivity_times_mean_free_path_1e-16_ohm_m2": 24.5, "lowest_plasma_frequency_eV": 2.68, "highest_plasma_frequency_eV": 3.32, "resistivity_times_mean_free_path_along_best_axis_1e-16_ohm_m2": 17.2, "resistivity_times_mean_free_path_along_worst_axis_1e-16_ohm_m2": 31.2}, "structure": {"cell": {"a": 7.591, "c": 4.209}, "sites": [["La", "3j", 0.0061, 0.4202, 0], ["Rh", "1a", 0, 0, 0], ["Ir", "1d", "1/3", "2/3", 0.5], ["Pt", "1f", "2/3", "1/3", 0.5], ["Sn", "3k", 0.0031, 0.7577, 0.5]], "relaxed_in": "r²SCAN", "starting_structure": "a calculated one from the Open Quantum Materials Database"}, "ground_state": {"method": "r²SCAN", "program": "dft", "energy_above_hull_meV_per_atom": 0, "magnetic_order": "none"}, "notes_on_the_results": {"notes": ["The plasma frequency is 2.68 eV in the ab plane and 3.32 along c, with a root mean square of 2.91. On their own k-mesh, these sums have 0.49 states per eV and atom at the Fermi level.", "The resistivity times λ is 31.2 × 10⁻¹⁶ Ω m² in the ab plane and 17.2 along c, with a harmonic mean of 24.5."]}, "run_times": {"this_property": ["r²SCAN single point with band energies (9 atoms, 270 k-points, bands at 48 k-points): 30 s on 4 vCPUs (AMD EPYC).", "r²SCAN single point with band energies, 4 runs (9 atoms, 270 k-points): from 16 s (bands at 126 k-points) to 31 s (bands at 320 k-points) on 16 vCPUs (AMD EPYC), summing to 1.7 min.", "BoltzTraP2, band interpolation and Boltzmann transport, 3 runs (9 atoms, 6 bands): from 4 s (48 irreducible k-points) to 4 s (312 irreducible k-points) on 4 vCPUs (Intel Xeon), summing to 12 s.", "Together these used 30 vCPU-minutes."]}}